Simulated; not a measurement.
{"material": "Ti₂Pd₃ on ZnTe(001)", "family": "metallic compounds on III–V and II–VI semiconductors", "design": {"semiconductor": "ZnTe", "face": "(001)", "contact": "Ti2Pd3"}, "name": "Ti₂Pd₃ on ZnTe(001)", "semiconductor": "ZnTe", "semiconductor_face": "(001)", "contact": "Ti2Pd3", "contact_structure": "relaxed from COD 1522188", "contact_space_group": "Cmcm", "spin": "none, so any magnetic order is left out", "terminating_element": null, "segregated_element": null, "method": "Periodic cells of alternating semiconductor and contact, each with two interfaces and its own orientation of the contact, which takes the strain. The learned potential PET-MAD chose each cell's endings and arrangement. Our DFT code then relaxed all but the semiconductor's middle in r²SCAN (PAW, 480 eV). A barrier joins r²SCAN's Fermi level to the bulk's HSE06 band edges through the electrostatic potential in that middle, with spin–orbit coupling in the valence edge. It and the interface energy are means of the cell's two interfaces. The interface energy is against the bulk semiconductor and the strained contact, whose strain energy is the learned potential's, at the chemical potentials given, and against the pure element for any added atoms. A relaxation has settled once its forces are under 0.12 eV/Å and the next step promises under 0.03 eV, or once they are under 0.35 eV/Å and two steps have gained under 0.03 eV.", "check_against_measurements": {"summary": "This method failed its comparison with measurements on such contacts. Against 47 published barriers of cleanly laid contacts on III–V crystals, nearly all pure metals and two on an antimony-covered face, it was 0.30 eV off (root mean square), and 0.19 eV too low on average. The difference between two contacts on one crystal was 0.22 eV off, which is worse than the 0.17 eV of predicting none, though the difference between two semiconductors under one metal did beat that. These compounds, the ordered alloys and interface energies are unchecked. So these values are this method's, and aren't known to be a real contact's.", "properties": {}}, "notes": ["every interface is clean and at 0 K; the search lets the outer 3 to 4 Å of each crystal mix, which for a reactive metal can take up most or all of the contact, as that may be only 11 Å thick", "the search is short and can miss the lowest arrangement, and the barriers have no image lowering or band bending", "the k-mesh is shifted to leave out the zone's centre, so states at a band's very edge aren't sampled; a negative barrier means that the Fermi level lies in the band, and its size is rough", "VASP supplied the band edges' small steps from the k-mesh to the true extrema, and the spin–orbit shift", "the comparison with measurements above has no II–VI crystal; in a separate one, electron barriers on ZnS, ZnTe and CdTe were nearly 0.4 eV too low"], "caution": "Some of these results are doubtful; see the notes after them.", "electron_barrier_eV": 1.13, "hole_barrier_eV": 0.83, "hse06_band_gap_eV": 1.96, "interface_energy_J_per_m2": 0.66, "values_are": "means over the cells", "cells_without_a_result": 0, "barrier_standard_error_eV": 0.19, "barrier_standard_error_is": "from the difference between a cell's two interfaces", "chemical_potentials_against_the_elements_eV": {"Zn": -0.57, "Te": -0.57, "Ti": -0.79, "Pd": -0.52}, "cells": [{"contact_face": "(100)", "contact_strains_percent": [5.2, 3.0], "area_angstrom2": 93.5, "formula": "Pd57Te44Ti33Zn40", "electron_barrier_eV": 1.32, "hole_barrier_eV": 0.64, "interface_energy_J_per_m2": 0.47, "k_mesh": [4, 4, 1], "largest_force_eV_per_angstrom": 0.1, "relaxation_settled": true, "thickest_mixed_layer_angstrom": 0.9, "contact_atoms": 90, "contact_atoms_over_3.6_angstrom_from_the_semiconductors": 58, "structure_from_the_learned_potential": {"lattice_angstrom": [[4.324, 8.647, 0.0], [-8.647, 4.324, 0.0], [0.018, 5.133, 40.787]], "species": ["Pd", "Pd", "Pd", "Pd", "Pd", "Pd", "Pd", "Pd", "Ti", "Ti", "Ti", "Ti", "Ti", "Ti", "Ti", "Ti", "Pd", "Pd", "Pd", "Pd", "Pd", "Pd", "Pd", "Pd", "Te", "Te", "Te", "Te", "Zn", "Pd", "Zn", "Zn", "Zn", "Zn", "Zn", "Te", "Te", "Te", "Te", "Te", "Zn", "Zn", "Zn", "Zn", "Zn", "Te", "Te", "Te", "Te", "Te", "Zn", "Zn", "Zn", "Zn", "Zn", "Te", "Te", "Te", "Te", "Te", "Zn", "Zn", "Zn", "Zn", "Zn", "Te", "Te", "Te", "Te", "Te", "Zn", "Zn", "Zn", "Zn", "Zn", "Te", "Te", "Te", "Te", "Te", "Zn", "Zn", "Zn", "Zn", "Zn", "Te", "Te", "Te", "Te", "Te", "Zn", "Zn", "Zn", "Zn", "Zn", "Te", "Te", "Te", "Te", "Te", "Zn", "Zn", "Ti", "Zn", "Te", "Te", "Te", "Zn", "Te", "Te", "Pd", "Pd", "Pd", "Pd", "Pd", "Pd", "Pd", "Pd", "Ti", "Ti", "Ti", "Ti", "Ti", "Ti", "Ti", "Ti", "Pd", "Pd", "Pd", "Pd", "Pd", "Pd", "Pd", "Pd", "Pd", "Pd", "Pd", "Pd", "Pd", "Pd", "Pd", "Pd", "Ti", "Ti", "Ti", "Ti", "Ti", "Ti", "Ti", "Ti", "Pd", "Pd", "Pd", "Pd", "Pd", "Pd", "Pd", "Pd", "Ti", "Ti", "Ti", "Ti", "Ti", "Ti", "Ti", "Ti", "Pd", "Pd", "Pd", "Pd", "Pd", "Pd", "Pd", "Pd"], "cartesian_positions_angstrom": [[0.178, 4.138, -16.94], [-4.194, 6.233, -16.934], [-7.676, 5.156, -16.909], [-3.184, 3.11, -16.903], [2.339, 8.47, -16.918], [-1.093, 7.624, -16.902], [-1.984, 10.609, -16.876], [-5.584, 9.643, -16.858], [-2.037, 5.379, -15.722], [-3.393, 8.534, -15.711], [-6.466, 7.239, -15.688], [-4.259, 11.676, -15.611], [1.062, 6.414, -15.632], [-1.017, 2.033, -15.62], [0.113, 9.601, -15.575], [-5.219, 4.12, -15.548], [0.008, 4.273, -14.282], [-7.158, 5.115, -14.254], [-2.937, 3.519, -14.24], [2.231, 8.503, -14.244], [-1.551, 7.527, -14.224], [-4.263, 6.38, -14.223], [-2.174, 10.516, -14.193], [-5.525, 9.027, -14.132], [0.493, 6.486, -12.893], [-0.383, 2.1, -12.847], [-4.397, 11.183, -12.774], [0.102, 10.264, -12.752], [-3.425, 8.285, -12.691], [-5.125, 4.229, -12.628], [-2.525, 5.494, -12.598], [-6.042, 6.807, -12.448], [-2.143, 10.937, -11.219], [-2.224, 2.118, -10.982], [2.264, 6.459, -10.968], [-2.264, 8.592, -10.071], [-6.438, 8.413, -10.042], [-6.401, 4.578, -10.021], [-2.187, 4.496, -10.025], [2.18, 8.618, -9.593], [0.024, 4.31, -8.517], [-4.324, 8.617, -8.432], [-4.332, 4.378, -8.426], [-0.16, 8.627, -8.345], [-8.47, 4.333, -8.319], [-0.019, 10.838, -6.902], [-4.315, 6.496, -6.853], [-4.307, 10.78, -6.88], [0.009, 2.205, -6.881], [-0.016, 6.436, -6.899], [2.162, 6.486, -5.35], [-2.162, 2.162, -5.35], [-2.162, 6.486, -5.35], [-2.162, 10.809, -5.35], [-6.486, 6.486, -5.35], [2.162, 8.647, -3.822], [-2.162, 4.324, -3.822], [-2.162, 8.647, -3.822], [-6.486, 4.324, -3.822], [-6.486, 8.647, -3.822], [-4.324, 8.647, -2.293], [0.0, 0.0, -2.293], [0.0, 4.324, -2.293], [0.0, 8.647, -2.293], [-4.324, 4.324, -2.293], [-4.324, 10.809, -0.764], [0.0, 2.162, -0.764], [0.0, 6.486, -0.764], [0.0, 10.809, -0.764], [-4.324, 6.486, -0.764], [-2.162, 6.486, 0.764], [-2.162, 10.809, 0.764], [-6.486, 6.486, 0.764], [2.162, 6.486, 0.764], [-2.162, 2.162, 0.764], [-2.162, 8.647, 2.293], [-6.486, 4.324, 2.293], [-6.486, 8.647, 2.293], [2.162, 8.647, 2.293], [-2.162, 4.324, 2.293], [0.0, 4.324, 3.822], [0.0, 8.647, 3.822], [-4.324, 4.324, 3.822], [-4.324, 8.647, 3.822], [-8.647, 4.324, 3.822], [0.0, 6.486, 5.35], [0.0, 10.809, 5.35], [-4.324, 6.486, 5.35], [-4.324, 10.809, 5.35], [0.0, 2.162, 5.35], [-6.477, 6.513, 6.967], [2.146, 6.379, 6.964], [-2.154, 2.145, 6.874], [-2.15, 6.637, 6.786], [-2.157, 10.806, 6.828], [-2.578, 8.684, 8.319], [-1.939, 4.424, 8.257], [-6.618, 4.275, 8.352], [2.215, 8.591, 8.532], [1.947, 4.343, 8.725], [-0.243, 8.398, 9.156], [-4.298, 4.439, 9.342], [-0.31, 3.965, 10.575], [-5.52, 9.436, 11.141], [-2.904, 2.732, 11.108], [-0.641, 6.641, 11.218], [-7.84, 5.9, 11.23], [2.349, 8.029, 11.285], [-4.279, 6.301, 11.382], [-2.165, 10.545, 11.494], [-4.482, 11.307, 12.729], [0.325, 9.254, 12.714], [-6.38, 7.546, 12.734], [-2.073, 4.769, 12.721], [-3.495, 8.494, 12.748], [1.411, 6.062, 12.76], [-5.15, 3.986, 12.766], [-1.258, 1.444, 12.804], [-1.061, 7.148, 14.07], [-7.538, 5.021, 14.077], [0.08, 3.883, 14.102], [-2.048, 10.414, 14.191], [-4.236, 6.134, 14.183], [-3.231, 2.816, 14.217], [2.245, 8.143, 14.283], [-5.367, 9.385, 14.33], [-6.366, 7.046, 15.417], [-2.017, 4.969, 15.406], [0.089, 9.223, 15.416], [-3.199, 8.295, 15.427], [-4.092, 11.512, 15.445], [-5.478, 4.027, 15.438], [0.915, 6.072, 15.446], [-1.107, 1.818, 15.452], [-7.635, 5.077, 16.937], [-3.321, 2.873, 16.902], [-5.462, 9.393, 16.931], [-1.152, 7.196, 16.933], [0.157, 3.833, 16.925], [-4.153, 6.063, 16.93], [2.309, 8.136, 16.929], [-1.973, 10.382, 16.948], [-1.131, 1.781, 18.14], [-5.433, 3.986, 18.128], [1.024, 6.094, 18.154], [-3.258, 8.297, 18.14], [-6.353, 7.11, 18.135], [-2.03, 4.942, 18.107], [-4.17, 11.451, 18.144], [0.136, 9.265, 18.121], [-7.763, 5.094, 19.665], [-3.418, 2.954, 19.646], [-5.581, 9.39, 19.676], [-1.248, 7.264, 19.651], [0.277, 3.772, 19.668], [-4.007, 5.971, 19.662], [2.43, 8.081, 19.671], [-1.863, 10.281, 19.667], [-1.154, 1.761, 21.191], [-5.434, 3.997, 21.172], [1.075, 6.05, 21.205], [-3.228, 8.29, 21.197], [-6.329, 7.099, 21.204], [-1.997, 4.941, 21.18], [-4.176, 11.409, 21.168], [0.158, 9.26, 21.167], [-7.672, 5.046, 22.411], [-3.342, 2.92, 22.383], [-5.422, 9.328, 22.417], [-1.057, 7.194, 22.374], [0.154, 3.727, 22.409], [-4.105, 6.066, 22.39], [2.333, 8.122, 22.413], [-1.948, 10.404, 22.398]]}, "structure_relaxed_in_r2scan": {"lattice_angstrom": [[4.324, 8.647, 0.0], [-8.647, 4.324, 0.0], [0.008, 5.13, 40.763]], "species": ["Pd", "Pd", "Pd", "Pd", "Pd", "Pd", "Pd", "Pd", "Ti", "Ti", "Ti", "Ti", "Ti", "Ti", "Ti", "Ti", "Pd", "Pd", "Pd", "Pd", "Pd", "Pd", "Pd", "Pd", "Te", "Te", "Te", "Te", "Zn", "Pd", "Zn", "Zn", "Zn", "Zn", "Zn", "Te", "Te", "Te", "Te", "Te", "Zn", "Zn", "Zn", "Zn", "Zn", "Te", "Te", "Te", "Te", "Te", "Zn", "Zn", "Zn", "Zn", "Zn", "Te", "Te", "Te", "Te", "Te", "Zn", "Zn", "Zn", "Zn", "Zn", "Te", "Te", "Te", "Te", "Te", "Zn", "Zn", "Zn", "Zn", "Zn", "Te", "Te", "Te", "Te", "Te", "Zn", "Zn", "Zn", "Zn", "Zn", "Te", "Te", "Te", "Te", "Te", "Zn", "Zn", "Zn", "Zn", "Zn", "Te", "Te", "Te", "Te", "Te", "Zn", "Zn", "Ti", "Zn", "Te", "Te", "Te", "Zn", "Te", "Te", "Pd", "Pd", "Pd", "Pd", "Pd", "Pd", "Pd", "Pd", "Ti", "Ti", "Ti", "Ti", "Ti", "Ti", "Ti", "Ti", "Pd", "Pd", "Pd", "Pd", "Pd", "Pd", "Pd", "Pd", "Pd", "Pd", "Pd", "Pd", "Pd", "Pd", "Pd", "Pd", "Ti", "Ti", "Ti", "Ti", "Ti", "Ti", "Ti", "Ti", "Pd", "Pd", "Pd", "Pd", "Pd", "Pd", "Pd", "Pd", "Ti", "Ti", "Ti", "Ti", "Ti", "Ti", "Ti", "Ti", "Pd", "Pd", "Pd", "Pd", "Pd", "Pd", "Pd", "Pd"], "cartesian_positions_angstrom": [[0.18, 4.15, -16.98], [-4.171, 6.26, -16.931], [-7.605, 5.093, -16.933], [-3.131, 3.115, -16.925], [2.314, 8.488, -16.953], [-1.081, 7.614, -16.908], [-2.015, 10.642, -16.897], [-5.581, 9.63, -16.874], [-2.039, 5.358, -15.667], [-3.357, 8.534, -15.692], [-6.44, 7.281, -15.684], [-4.306, 11.664, -15.598], [1.063, 6.439, -15.606], [-0.962, 2.0, -15.63], [0.132, 9.64, -15.58], [-5.212, 4.142, -15.521], [0.059, 4.235, -14.326], [-7.184, 5.234, -14.281], [-2.92, 3.428, -14.264], [2.247, 8.538, -14.29], [-1.51, 7.502, -14.217], [-4.248, 6.413, -14.226], [-2.178, 10.542, -14.212], [-5.454, 9.095, -14.161], [0.577, 6.396, -12.913], [-0.545, 2.117, -12.879], [-4.344, 11.293, -12.788], [0.044, 10.107, -12.772], [-3.421, 8.274, -12.682], [-5.143, 4.166, -12.728], [-2.55, 5.433, -12.626], [-6.055, 6.87, -12.514], [-2.121, 10.964, -11.212], [-2.322, 2.138, -10.944], [2.329, 6.434, -10.967], [-2.281, 8.616, -10.053], [-6.436, 8.384, -10.033], [-6.41, 4.588, -9.993], [-2.205, 4.524, -10.005], [2.171, 8.605, -9.59], [0.021, 4.304, -8.521], [-4.333, 8.615, -8.422], [-4.349, 4.377, -8.411], [-0.169, 8.625, -8.344], [-8.464, 4.324, -8.316], [-0.02, 10.835, -6.896], [-4.316, 6.497, -6.84], [-4.312, 10.773, -6.873], [0.008, 2.202, -6.878], [-0.019, 6.433, -6.897], [2.162, 6.486, -5.35], [-2.162, 2.162, -5.35], [-2.162, 6.486, -5.35], [-2.162, 10.809, -5.35], [-6.486, 6.486, -5.35], [2.162, 8.647, -3.822], [-2.162, 4.324, -3.822], [-2.162, 8.647, -3.822], [-6.486, 4.324, -3.822], [-6.486, 8.647, -3.822], [-4.324, 8.647, -2.293], [0.0, 0.0, -2.293], [0.0, 4.324, -2.293], [0.0, 8.647, -2.293], [-4.324, 4.324, -2.293], [-4.324, 10.809, -0.764], [0.0, 2.162, -0.764], [0.0, 6.486, -0.764], [0.0, 10.809, -0.764], [-4.324, 6.486, -0.764], [-2.162, 6.486, 0.764], [-2.162, 10.809, 0.764], [-6.486, 6.486, 0.764], [2.162, 6.486, 0.764], [-2.162, 2.162, 0.764], [-2.162, 8.647, 2.293], [-6.486, 4.324, 2.293], [-6.486, 8.647, 2.293], [2.162, 8.647, 2.293], [-2.162, 4.324, 2.293], [0.0, 4.324, 3.822], [0.0, 8.647, 3.822], [-4.324, 4.324, 3.822], [-4.324, 8.647, 3.822], [-8.647, 4.324, 3.822], [0.0, 6.486, 5.35], [0.0, 10.809, 5.35], [-4.324, 6.486, 5.35], [-4.324, 10.809, 5.35], [0.0, 2.162, 5.35], [-6.472, 6.491, 6.961], [2.143, 6.403, 6.964], [-2.157, 2.161, 6.878], [-2.151, 6.612, 6.792], [-2.15, 10.803, 6.824], [-2.589, 8.678, 8.288], [-1.942, 4.403, 8.301], [-6.609, 4.274, 8.344], [2.201, 8.604, 8.543], [1.985, 4.361, 8.705], [-0.262, 8.455, 9.154], [-4.31, 4.434, 9.392], [-0.22, 4.03, 10.595], [-5.545, 9.412, 11.162], [-2.879, 2.729, 11.233], [-0.631, 6.704, 11.216], [-7.869, 5.945, 11.189], [2.406, 8.012, 11.265], [-4.267, 6.274, 11.458], [-2.183, 10.536, 11.451], [-4.468, 11.303, 12.759], [0.332, 9.103, 12.722], [-6.416, 7.535, 12.775], [-2.01, 4.835, 12.71], [-3.482, 8.501, 12.787], [1.405, 6.087, 12.768], [-5.336, 4.009, 12.83], [-1.216, 1.404, 12.848], [-1.053, 7.134, 14.099], [-7.51, 5.017, 14.1], [0.069, 3.871, 14.134], [-2.033, 10.428, 14.139], [-4.252, 6.149, 14.206], [-3.246, 2.802, 14.166], [2.255, 8.12, 14.291], [-5.366, 9.385, 14.306], [-6.366, 7.082, 15.456], [-2.087, 4.938, 15.417], [0.096, 9.229, 15.431], [-3.17, 8.326, 15.464], [-4.08, 11.499, 15.468], [-5.43, 4.044, 15.498], [0.948, 6.044, 15.462], [-1.151, 1.797, 15.49], [-7.626, 5.08, 16.944], [-3.319, 2.844, 16.918], [-5.425, 9.389, 16.939], [-1.128, 7.156, 16.936], [0.109, 3.83, 16.939], [-4.158, 6.111, 16.951], [2.291, 8.113, 16.937], [-1.963, 10.402, 16.966], [-1.131, 1.762, 18.15], [-5.42, 4.001, 18.14], [1.044, 6.064, 18.163], [-3.22, 8.305, 18.148], [-6.371, 7.13, 18.151], [-2.06, 4.938, 18.118], [-4.171, 11.462, 18.156], [0.123, 9.258, 18.133], [-7.75, 5.097, 19.66], [-3.422, 2.966, 19.634], [-5.567, 9.383, 19.663], [-1.228, 7.253, 19.639], [0.258, 3.765, 19.657], [-4.026, 5.995, 19.656], [2.432, 8.07, 19.661], [-1.86, 10.314, 19.664], [-1.153, 1.743, 21.16], [-5.419, 4.005, 21.16], [1.096, 6.017, 21.182], [-3.187, 8.282, 21.177], [-6.357, 7.121, 21.191], [-2.024, 4.957, 21.152], [-4.182, 11.417, 21.156], [0.147, 9.274, 21.14], [-7.668, 5.045, 22.389], [-3.317, 2.921, 22.342], [-5.343, 9.309, 22.379], [-0.997, 7.17, 22.339], [0.09, 3.729, 22.368], [-4.148, 6.099, 22.361], [2.304, 8.097, 22.382], [-1.962, 10.43, 22.374]]}}, {"contact_face": "(310)", "contact_strains_percent": [5.2, -3.6], "area_angstrom2": 93.5, "formula": "Pd42Te40Ti28Zn35", "electron_barrier_eV": 1.17, "hole_barrier_eV": 0.79, "interface_energy_J_per_m2": 0.76, "rough_electron_barriers_at_the_semiconductors_upper_and_lower_faces_from_the_field_in_its_middle_eV": [1.5, 0.83], "k_mesh": [4, 4, 1], "largest_force_eV_per_angstrom": 0.086, "relaxation_settled": true, "thickest_mixed_layer_angstrom": 0.0, "contact_atoms": 70, "contact_atoms_over_3.6_angstrom_from_the_semiconductors": 42, "structure_from_the_learned_potential": {"lattice_angstrom": [[4.324, 8.647, 0.0], [-8.647, 4.324, 0.0], [2.534, -3.52, 35.177]], "species": ["Ti", "Ti", "Pd", "Pd", "Pd", "Pd", "Pd", "Pd", "Ti", "Ti", "Ti", "Ti", "Pd", "Pd", "Pd", "Pd", "Pd", "Pd", "Ti", "Ti", "Te", "Te", "Te", "Te", "Te", "Zn", "Zn", "Zn", "Zn", "Zn", "Te", "Te", "Te", "Te", "Te", "Zn", "Zn", "Zn", "Zn", "Zn", "Te", "Te", "Te", "Te", "Te", "Zn", "Zn", "Zn", "Zn", "Zn", "Te", "Te", "Te", "Te", "Te", "Zn", "Zn", "Zn", "Zn", "Zn", "Te", "Te", "Te", "Te", "Te", "Zn", "Zn", "Zn", "Zn", "Zn", "Te", "Te", "Te", "Te", "Te", "Zn", "Zn", "Zn", "Zn", "Zn", "Te", "Te", "Te", "Te", "Te", "Zn", "Zn", "Zn", "Zn", "Te", "Te", "Te", "Te", "Te", "Zn", "Ti", "Ti", "Pd", "Pd", "Pd", "Pd", "Ti", "Pd", "Ti", "Pd", "Ti", "Ti", "Pd", "Pd", "Pd", "Pd", "Pd", "Pd", "Ti", "Ti", "Ti", "Ti", "Pd", "Pd", "Pd", "Pd", "Pd", "Pd", "Ti", "Ti", "Ti", "Ti", "Pd", "Pd", "Pd", "Pd", "Pd", "Pd", "Ti", "Ti", "Ti", "Ti", "Pd", "Pd", "Pd", "Pd", "Pd", "Pd", "Ti", "Ti"], "cartesian_positions_angstrom": [[-1.709, 7.165, -14.177], [-3.864, 2.833, -14.189], [-3.478, 11.215, -13.953], [-5.668, 6.919, -13.993], [-1.696, 1.448, -13.822], [0.495, 5.874, -13.775], [-3.504, 5.401, -13.28], [-1.3, 9.708, -13.195], [-7.75, 5.066, -13.112], [-5.605, 9.394, -12.958], [0.765, 8.406, -12.532], [-1.435, 4.071, -12.615], [1.002, 3.372, -12.32], [-5.556, 3.758, -12.342], [-3.499, 8.089, -12.267], [3.326, 7.656, -12.158], [-1.152, 6.642, -11.69], [-3.206, 2.32, -11.63], [-3.024, 10.746, -11.466], [-5.365, 6.386, -11.524], [-6.367, 8.684, -10.052], [2.101, 8.885, -10.02], [-2.178, 4.504, -9.984], [-6.549, 4.371, -9.866], [-2.126, 8.64, -9.926], [0.055, 4.313, -8.537], [-4.311, 4.302, -8.39], [-4.284, 8.595, -8.373], [4.191, 8.692, -8.352], [0.07, 8.582, -8.357], [0.005, 10.788, -6.901], [-4.325, 6.458, -6.864], [-4.338, 10.809, -6.91], [0.003, 2.213, -6.904], [0.01, 6.426, -6.9], [2.162, 6.486, -5.35], [-2.162, 2.162, -5.35], [-2.162, 6.486, -5.35], [-2.162, 10.809, -5.35], [-6.486, 6.486, -5.35], [2.162, 8.647, -3.822], [-2.162, 4.324, -3.822], [-2.162, 8.647, -3.822], [-6.486, 4.324, -3.822], [-6.486, 8.647, -3.822], [-4.324, 8.647, -2.293], [0.0, 0.0, -2.293], [0.0, 4.324, -2.293], [0.0, 8.647, -2.293], [-4.324, 4.324, -2.293], [-4.324, 10.809, -0.764], [0.0, 2.162, -0.764], [0.0, 6.486, -0.764], [0.0, 10.809, -0.764], [-4.324, 6.486, -0.764], [-2.162, 6.486, 0.764], [-2.162, 10.809, 0.764], [-6.486, 6.486, 0.764], [2.162, 6.486, 0.764], [-2.162, 2.162, 0.764], [-2.162, 8.647, 2.293], [-6.486, 4.324, 2.293], [-6.486, 8.647, 2.293], [2.162, 8.647, 2.293], [-2.162, 4.324, 2.293], [0.0, 4.324, 3.822], [0.0, 8.647, 3.822], [-4.324, 4.324, 3.822], [-4.324, 8.647, 3.822], [-8.647, 4.324, 3.822], [0.0, 6.486, 5.35], [0.0, 10.809, 5.35], [-4.324, 6.486, 5.35], [-4.324, 10.809, 5.35], [0.0, 2.162, 5.35], [-6.484, 6.496, 6.858], [2.15, 6.34, 6.857], [-2.164, 2.354, 6.864], [-2.159, 6.367, 6.894], [-2.17, 10.913, 6.912], [2.137, 8.676, 8.221], [-6.274, 4.394, 8.405], [-6.292, 8.584, 8.433], [-2.35, 4.365, 8.562], [-2.054, 8.57, 8.48], [0.022, 4.216, 9.516], [-8.602, 4.43, 9.446], [0.18, 8.472, 9.908], [-2.896, 8.174, 10.923], [-3.71, 11.156, 11.217], [-0.69, 2.092, 11.359], [1.012, 6.233, 11.378], [-5.323, 6.474, 11.481], [-0.394, 10.196, 12.133], [-2.627, 5.837, 12.488], [-5.192, 9.297, 12.633], [-7.366, 4.911, 12.617], [-0.557, 4.433, 12.814], [1.652, 8.666, 12.888], [-2.434, 8.313, 13.374], [-4.596, 4.209, 13.297], [-2.458, 2.65, 13.654], [-6.895, 7.43, 13.594], [-0.296, 6.928, 13.76], [-4.734, 11.715, 13.656], [-2.312, 10.935, 14.231], [-4.533, 6.672, 14.35], [-0.375, 1.433, 14.474], [1.824, 5.742, 14.555], [-2.286, 5.064, 14.985], [-4.242, 9.337, 15.138], [-6.467, 4.984, 15.106], [-0.112, 9.344, 15.069], [0.036, 4.005, 15.463], [2.221, 8.336, 15.489], [-4.427, 3.588, 15.94], [-2.259, 7.894, 16.043], [-6.254, 7.619, 16.25], [-4.091, 11.956, 16.262], [-2.204, 2.278, 16.366], [-0.019, 6.567, 16.429], [-4.092, 6.052, 16.866], [-1.939, 10.413, 16.81], [0.386, 1.484, 17.041], [2.58, 5.788, 17.094], [-1.891, 4.917, 17.669], [0.26, 9.253, 17.667], [-6.213, 4.424, 17.834], [-4.018, 8.735, 17.886], [0.671, 4.264, 18.233], [2.82, 8.599, 18.215], [-3.826, 3.141, 18.467], [-1.636, 7.427, 18.523], [-5.886, 6.954, 18.752], [-3.734, 11.288, 18.751], [-1.445, 2.41, 19.298], [0.753, 6.722, 19.339], [-3.694, 5.772, 19.619], [-1.553, 10.073, 19.551], [-7.911, 5.196, 19.91], [-5.749, 9.426, 19.988], [-1.114, 5.091, 20.222], [1.024, 9.43, 20.184], [-5.551, 4.046, 20.335], [-3.37, 8.339, 20.408]]}, "structure_relaxed_in_r2scan": {"lattice_angstrom": [[4.324, 8.647, 0.0], [-8.647, 4.324, 0.0], [2.573, -3.501, 35.18]], "species": ["Ti", "Ti", "Pd", "Pd", "Pd", "Pd", "Pd", "Pd", "Ti", "Ti", "Ti", "Ti", "Pd", "Pd", "Pd", "Pd", "Pd", "Pd", "Ti", "Ti", "Te", "Te", "Te", "Te", "Te", "Zn", "Zn", "Zn", "Zn", "Zn", "Te", "Te", "Te", "Te", "Te", "Zn", "Zn", "Zn", "Zn", "Zn", "Te", "Te", "Te", "Te", "Te", "Zn", "Zn", "Zn", "Zn", "Zn", "Te", "Te", "Te", "Te", "Te", "Zn", "Zn", "Zn", "Zn", "Zn", "Te", "Te", "Te", "Te", "Te", "Zn", "Zn", "Zn", "Zn", "Zn", "Te", "Te", "Te", "Te", "Te", "Zn", "Zn", "Zn", "Zn", "Zn", "Te", "Te", "Te", "Te", "Te", "Zn", "Zn", "Zn", "Zn", "Te", "Te", "Te", "Te", "Te", "Zn", "Ti", "Ti", "Pd", "Pd", "Pd", "Pd", "Ti", "Pd", "Ti", "Pd", "Ti", "Ti", "Pd", "Pd", "Pd", "Pd", "Pd", "Pd", "Ti", "Ti", "Ti", "Ti", "Pd", "Pd", "Pd", "Pd", "Pd", "Pd", "Ti", "Ti", "Ti", "Ti", "Pd", "Pd", "Pd", "Pd", "Pd", "Pd", "Ti", "Ti", "Ti", "Ti", "Pd", "Pd", "Pd", "Pd", "Pd", "Pd", "Ti", "Ti"], "cartesian_positions_angstrom": [[-1.717, 7.192, -14.154], [-3.867, 2.842, -14.167], [-3.536, 11.162, -13.966], [-5.708, 6.889, -14.014], [-1.652, 1.521, -13.827], [0.503, 5.899, -13.757], [-3.542, 5.402, -13.335], [-1.319, 9.718, -13.249], [-7.758, 5.04, -13.107], [-5.632, 9.403, -12.968], [0.764, 8.426, -12.553], [-1.45, 4.128, -12.623], [0.974, 3.389, -12.342], [-5.561, 3.767, -12.34], [-3.513, 8.086, -12.264], [3.346, 7.687, -12.143], [-1.127, 6.702, -11.708], [-3.124, 2.332, -11.654], [-3.022, 10.694, -11.483], [-5.369, 6.404, -11.519], [-6.338, 8.699, -10.079], [2.066, 8.869, -10.024], [-2.164, 4.499, -9.984], [-6.546, 4.366, -9.884], [-2.151, 8.624, -9.904], [0.07, 4.289, -8.555], [-4.301, 4.292, -8.396], [-4.296, 8.591, -8.355], [4.169, 8.702, -8.375], [0.05, 8.568, -8.352], [0.006, 10.78, -6.882], [-4.329, 6.445, -6.842], [-4.34, 10.821, -6.904], [0.002, 2.202, -6.888], [0.013, 6.405, -6.891], [2.162, 6.486, -5.35], [-2.162, 2.162, -5.35], [-2.162, 6.486, -5.35], [-2.162, 10.809, -5.35], [-6.486, 6.486, -5.35], [2.162, 8.647, -3.822], [-2.162, 4.324, -3.822], [-2.162, 8.647, -3.822], [-6.486, 4.324, -3.822], [-6.486, 8.647, -3.822], [-4.324, 8.647, -2.293], [0.0, 0.0, -2.293], [0.0, 4.324, -2.293], [0.0, 8.647, -2.293], [-4.324, 4.324, -2.293], [-4.324, 10.809, -0.764], [0.0, 2.162, -0.764], [0.0, 6.486, -0.764], [0.0, 10.809, -0.764], [-4.324, 6.486, -0.764], [-2.162, 6.486, 0.764], [-2.162, 10.809, 0.764], [-6.486, 6.486, 0.764], [2.162, 6.486, 0.764], [-2.162, 2.162, 0.764], [-2.162, 8.647, 2.293], [-6.486, 4.324, 2.293], [-6.486, 8.647, 2.293], [2.162, 8.647, 2.293], [-2.162, 4.324, 2.293], [0.0, 4.324, 3.822], [0.0, 8.647, 3.822], [-4.324, 4.324, 3.822], [-4.324, 8.647, 3.822], [-8.647, 4.324, 3.822], [0.0, 6.486, 5.35], [0.0, 10.809, 5.35], [-4.324, 6.486, 5.35], [-4.324, 10.809, 5.35], [0.0, 2.162, 5.35], [-6.486, 6.494, 6.866], [2.149, 6.341, 6.873], [-2.161, 2.361, 6.88], [-2.155, 6.378, 6.912], [-2.174, 10.933, 6.91], [2.15, 8.682, 8.236], [-6.28, 4.396, 8.402], [-6.273, 8.581, 8.436], [-2.339, 4.373, 8.563], [-2.075, 8.588, 8.493], [0.036, 4.25, 9.502], [-8.59, 4.47, 9.478], [0.163, 8.477, 9.897], [-2.959, 8.166, 10.912], [-3.723, 11.13, 11.216], [-0.669, 2.178, 11.35], [0.977, 6.271, 11.35], [-5.377, 6.389, 11.534], [-0.374, 10.222, 12.189], [-2.61, 5.871, 12.48], [-5.275, 9.27, 12.587], [-7.458, 4.863, 12.584], [-0.535, 4.488, 12.875], [1.704, 8.745, 12.93], [-2.462, 8.342, 13.333], [-4.568, 4.222, 13.288], [-2.397, 2.703, 13.672], [-6.926, 7.39, 13.61], [-0.275, 7.003, 13.758], [-4.751, 11.681, 13.656], [-2.311, 10.947, 14.256], [-4.522, 6.689, 14.357], [-0.38, 1.396, 14.526], [1.819, 5.718, 14.557], [-2.245, 5.146, 14.972], [-4.25, 9.305, 15.135], [-6.468, 4.96, 15.095], [-0.084, 9.391, 15.054], [0.028, 4.014, 15.469], [2.209, 8.329, 15.495], [-4.384, 3.62, 15.931], [-2.222, 7.936, 16.028], [-6.282, 7.579, 16.274], [-4.116, 11.911, 16.279], [-2.173, 2.259, 16.41], [-0.003, 6.561, 16.45], [-4.05, 6.094, 16.844], [-1.895, 10.452, 16.804], [0.391, 1.42, 17.044], [2.57, 5.736, 17.088], [-1.89, 4.952, 17.662], [0.275, 9.281, 17.656], [-6.176, 4.481, 17.836], [-3.998, 8.784, 17.885], [0.648, 4.222, 18.226], [2.812, 8.548, 18.221], [-3.809, 3.162, 18.449], [-1.63, 7.45, 18.506], [-5.856, 6.991, 18.773], [-3.692, 11.315, 18.758], [-1.451, 2.384, 19.304], [0.726, 6.695, 19.331], [-3.693, 5.819, 19.617], [-1.541, 10.086, 19.554], [-7.906, 5.197, 19.89], [-5.738, 9.482, 19.951], [-1.109, 5.053, 20.198], [1.04, 9.378, 20.178], [-5.541, 4.054, 20.338], [-3.361, 8.381, 20.417]]}}, {"contact_face": "(201)", "contact_strains_percent": [-0.4, -5.8], "area_angstrom2": 112.2, "formula": "Pd68Te48Ti42Zn42", "electron_barrier_eV": 1.06, "hole_barrier_eV": 0.9, "interface_energy_J_per_m2": 0.76, "rough_electron_barriers_at_the_semiconductors_upper_and_lower_faces_from_the_field_in_its_middle_eV": [1.74, 0.38], "k_mesh": [4, 2, 1], "largest_force_eV_per_angstrom": 0.107, "relaxation_settled": true, "thickest_mixed_layer_angstrom": 0.0, "contact_atoms": 110, "contact_atoms_over_3.6_angstrom_from_the_semiconductors": 74, "structure_from_the_learned_potential": {"lattice_angstrom": [[-8.647, 0.0, 0.0], [-4.324, -12.971, 0.0], [1.582, -2.777, 38.598]], "species": ["Ti", "Ti", "Ti", "Ti", "Ti", "Ti", "Pd", "Pd", "Pd", "Pd", "Pd", "Pd", "Pd", "Pd", "Pd", "Ti", "Ti", "Ti", "Ti", "Ti", "Ti", "Pd", "Pd", "Pd", "Pd", "Pd", "Pd", "Te", "Te", "Te", "Te", "Te", "Te", "Zn", "Zn", "Zn", "Zn", "Zn", "Zn", "Te", "Te", "Te", "Te", "Te", "Te", "Zn", "Zn", "Zn", "Zn", "Zn", "Zn", "Te", "Te", "Te", "Te", "Te", "Te", "Zn", "Zn", "Zn", "Zn", "Zn", "Zn", "Te", "Te", "Te", "Te", "Te", "Te", "Zn", "Zn", "Zn", "Zn", "Zn", "Zn", "Te", "Te", "Te", "Te", "Te", "Te", "Zn", "Zn", "Zn", "Zn", "Zn", "Zn", "Te", "Te", "Te", "Te", "Te", "Te", "Zn", "Zn", "Zn", "Zn", "Zn", "Zn", "Te", "Te", "Te", "Te", "Te", "Te", "Zn", "Zn", "Zn", "Zn", "Te", "Te", "Te", "Te", "Te", "Te", "Zn", "Pd", "Zn", "Pd", "Pd", "Pd", "Pd", "Pd", "Pd", "Pd", "Ti", "Ti", "Ti", "Ti", "Ti", "Ti", "Pd", "Pd", "Pd", "Pd", "Pd", "Pd", "Pd", "Pd", "Pd", "Ti", "Ti", "Ti", "Ti", "Ti", "Ti", "Pd", "Pd", "Pd", "Pd", "Pd", "Pd", "Pd", "Pd", "Pd", "Ti", "Ti", "Ti", "Ti", "Ti", "Ti", "Pd", "Pd", "Pd", "Pd", "Pd", "Pd", "Pd", "Pd", "Pd", "Ti", "Ti", "Ti", "Ti", "Ti", "Ti", "Pd", "Pd", "Pd", "Pd", "Pd", "Pd", "Pd", "Pd", "Pd", "Ti", "Ti", "Ti", "Ti", "Ti", "Ti", "Pd", "Pd", "Pd", "Pd", "Pd", "Pd", "Pd", "Pd", "Pd"], "cartesian_positions_angstrom": [[-3.705, -7.505, -14.779], [-4.838, -11.962, -14.47], [-2.063, -3.268, -14.619], [-8.063, -6.146, -14.481], [-9.191, -10.584, -14.241], [-6.569, -1.852, -14.412], [-5.234, -9.509, -13.842], [-2.284, -0.814, -13.9], [-3.766, -5.139, -13.875], [-10.031, -7.977, -13.889], [-11.125, -12.314, -13.272], [-8.377, -3.603, -13.386], [-4.389, -2.574, -13.32], [-5.873, -6.889, -13.386], [-7.127, -11.276, -12.913], [-11.656, -9.747, -12.51], [-8.847, -1.124, -12.43], [-10.321, -5.43, -12.498], [-5.988, -4.456, -12.536], [-7.49, -8.715, -12.337], [-4.354, -0.271, -12.196], [-3.466, -7.272, -11.995], [-4.665, -11.556, -11.66], [-2.046, -2.68, -11.863], [-7.976, -6.102, -11.756], [-9.442, -10.663, -11.59], [-6.55, -1.933, -11.704], [-5.216, -8.995, -10.651], [-9.676, -8.12, -10.607], [-2.11, -0.288, -10.237], [-10.8, -12.638, -10.113], [-2.323, -4.517, -9.933], [-6.671, -4.179, -9.906], [-4.309, -0.073, -8.568], [-0.027, -0.039, -8.503], [-4.47, -4.294, -8.462], [-8.852, -4.294, -8.435], [-4.558, -8.656, -8.193], [-8.834, -8.62, -8.214], [-8.638, -6.426, -6.863], [-8.658, -2.145, -6.913], [-4.338, -6.45, -6.896], [-4.328, -2.149, -6.924], [-8.62, -10.867, -6.968], [-4.321, -10.884, -6.911], [-6.486, -10.809, -5.35], [-6.486, -6.486, -5.35], [-10.809, -10.809, -5.35], [-2.162, -6.486, -5.35], [-2.162, -2.162, -5.35], [-6.486, -2.162, -5.35], [-6.486, -8.647, -3.822], [-6.486, -4.324, -3.822], [-10.809, -8.647, -3.822], [-2.162, -4.324, -3.822], [-2.162, 0.0, -3.822], [-6.486, 0.0, -3.822], [-4.324, -12.971, -2.293], [-4.324, -8.647, -2.293], [-8.647, -12.971, -2.293], [-8.647, -8.647, -2.293], [-8.647, -4.324, -2.293], [-4.324, -4.324, -2.293], [-4.324, -10.809, -0.764], [-4.324, -6.486, -0.764], [-8.647, -10.809, -0.764], [-8.647, -6.486, -0.764], [-8.647, -2.162, -0.764], [-4.324, -2.162, -0.764], [-6.486, -2.162, 0.764], [-10.809, -10.809, 0.764], [-2.162, -2.162, 0.764], [-6.486, -10.809, 0.764], [-6.486, -6.486, 0.764], [-2.162, -6.486, 0.764], [-6.486, 0.0, 2.293], [-10.809, -8.647, 2.293], [-2.162, 0.0, 2.293], [-6.486, -8.647, 2.293], [-6.486, -4.324, 2.293], [-2.162, -4.324, 2.293], [-4.324, -4.324, 3.822], [-8.647, -12.971, 3.822], [-8.647, -4.324, 3.822], [-4.324, -12.971, 3.822], [-4.324, -8.647, 3.822], [-8.647, -8.647, 3.822], [-4.324, -2.162, 5.35], [-8.647, -10.809, 5.35], [-8.647, -2.162, 5.35], [-4.324, -10.809, 5.35], [-4.324, -6.486, 5.35], [-8.647, -6.486, 5.35], [-10.816, -6.494, 6.928], [-2.158, -2.305, 6.876], [-6.482, -6.532, 6.896], [-6.496, -2.277, 6.894], [-10.822, -10.616, 6.869], [-6.47, -10.696, 6.875], [-10.76, -12.924, 8.242], [-2.085, -0.033, 8.284], [-6.673, -8.632, 8.465], [-10.61, -8.592, 8.524], [-1.982, -4.352, 8.533], [-6.777, -4.403, 8.51], [-4.382, -4.014, 9.127], [-4.331, -8.768, 9.426], [-8.569, -0.121, 9.73], [-8.569, -12.704, 9.699], [-4.787, -1.999, 10.994], [-4.066, -10.891, 11.202], [-8.287, -10.626, 11.323], [-8.452, -1.963, 11.773], [-9.358, -6.562, 11.999], [-4.779, -7.329, 11.996], [-7.387, -4.475, 12.021], [-6.174, -11.938, 12.598], [-3.208, -3.415, 12.393], [-10.524, -11.057, 12.788], [-6.524, -9.225, 13.17], [-5.143, -4.955, 13.218], [-3.726, -0.865, 13.32], [-9.683, -4.036, 13.314], [-11.244, -8.344, 13.314], [-12.46, -12.835, 13.637], [-6.046, -2.347, 13.55], [-7.188, -6.753, 13.719], [-4.225, -10.267, 13.991], [-8.304, -11.273, 14.02], [-2.794, -5.829, 13.94], [-1.431, -1.445, 14.038], [-8.831, -8.646, 14.52], [-5.769, -0.115, 14.946], [-7.325, -4.347, 14.729], [-3.383, -3.351, 14.93], [-4.808, -7.695, 14.97], [-5.915, -11.95, 15.425], [-10.683, -10.452, 15.444], [-9.363, -6.105, 15.389], [-7.952, -1.855, 15.514], [-5.182, -5.058, 15.885], [-6.724, -9.386, 15.854], [-3.594, -0.829, 16.047], [-9.673, -3.654, 16.111], [-11.069, -8.022, 16.043], [-12.231, -12.411, 16.34], [-5.532, -2.591, 16.487], [-7.004, -6.92, 16.444], [-8.317, -11.34, 16.683], [-2.803, -5.449, 17.087], [-4.31, -9.833, 16.85], [-1.257, -1.184, 17.353], [-7.456, -4.404, 17.446], [-8.951, -8.744, 17.33], [-5.822, -0.156, 17.737], [-3.4, -2.99, 17.966], [-4.828, -7.339, 17.811], [-6.126, -11.68, 18.079], [-9.145, -6.246, 18.033], [-10.558, -10.604, 18.144], [-7.596, -1.975, 18.184], [-5.022, -4.86, 18.593], [-6.482, -9.139, 18.489], [-3.42, -0.561, 18.928], [-9.733, -3.766, 18.858], [-11.206, -8.134, 18.814], [-12.44, -12.546, 19.21], [-6.999, -6.597, 19.395], [-8.35, -10.921, 19.493], [-5.48, -2.347, 19.583], [-2.85, -5.563, 19.887], [-4.346, -9.9, 19.842], [-1.279, -1.314, 20.12], [-7.316, -4.152, 20.151], [-8.768, -8.434, 20.031], [-5.687, 0.136, 20.355], [-3.11, -3.096, 20.684], [-4.637, -7.417, 20.518], [-5.978, -11.802, 20.763], [-9.061, -5.977, 21.205], [-10.557, -10.175, 21.004], [-7.517, -1.641, 21.354], [-5.121, -4.856, 21.39], [-6.653, -9.192, 21.283], [-3.539, -0.592, 21.723], [-9.632, -3.487, 22.045], [-11.15, -7.754, 21.918], [-12.438, -12.152, 22.078], [-6.748, -6.725, 22.101], [-8.216, -11.042, 22.144], [-5.236, -2.41, 22.289], [-2.701, -5.303, 22.561], [-4.233, -9.614, 22.438], [-1.088, -1.037, 22.888], [-7.33, -4.247, 22.893], [-8.843, -8.519, 22.807], [-5.703, 0.06, 23.362], [-4.612, -7.103, 23.49], [-6.006, -11.402, 23.614], [-3.097, -2.838, 23.692]]}, "structure_relaxed_in_r2scan": {"lattice_angstrom": [[-8.647, 0.0, 0.0], [-4.324, -12.971, 0.0], [1.591, -2.789, 38.598]], "species": ["Ti", "Ti", "Ti", "Ti", "Ti", "Ti", "Pd", "Pd", "Pd", "Pd", "Pd", "Pd", "Pd", "Pd", "Pd", "Ti", "Ti", "Ti", "Ti", "Ti", "Ti", "Pd", "Pd", "Pd", "Pd", "Pd", "Pd", "Te", "Te", "Te", "Te", "Te", "Te", "Zn", "Zn", "Zn", "Zn", "Zn", "Zn", "Te", "Te", "Te", "Te", "Te", "Te", "Zn", "Zn", "Zn", "Zn", "Zn", "Zn", "Te", "Te", "Te", "Te", "Te", "Te", "Zn", "Zn", "Zn", "Zn", "Zn", "Zn", "Te", "Te", "Te", "Te", "Te", "Te", "Zn", "Zn", "Zn", "Zn", "Zn", "Zn", "Te", "Te", "Te", "Te", "Te", "Te", "Zn", "Zn", "Zn", "Zn", "Zn", "Zn", "Te", "Te", "Te", "Te", "Te", "Te", "Zn", "Zn", "Zn", "Zn", "Zn", "Zn", "Te", "Te", "Te", "Te", "Te", "Te", "Zn", "Zn", "Zn", "Zn", "Te", "Te", "Te", "Te", "Te", "Te", "Zn", "Pd", "Zn", "Pd", "Pd", "Pd", "Pd", "Pd", "Pd", "Pd", "Ti", "Ti", "Ti", "Ti", "Ti", "Ti", "Pd", "Pd", "Pd", "Pd", "Pd", "Pd", "Pd", "Pd", "Pd", "Ti", "Ti", "Ti", "Ti", "Ti", "Ti", "Pd", "Pd", "Pd", "Pd", "Pd", "Pd", "Pd", "Pd", "Pd", "Ti", "Ti", "Ti", "Ti", "Ti", "Ti", "Pd", "Pd", "Pd", "Pd", "Pd", "Pd", "Pd", "Pd", "Pd", "Ti", "Ti", "Ti", "Ti", "Ti", "Ti", "Pd", "Pd", "Pd", "Pd", "Pd", "Pd", "Pd", "Pd", "Pd", "Ti", "Ti", "Ti", "Ti", "Ti", "Ti", "Pd", "Pd", "Pd", "Pd", "Pd", "Pd", "Pd", "Pd", "Pd"], "cartesian_positions_angstrom": [[-3.706, -7.511, -14.763], [-4.873, -11.939, -14.471], [-2.08, -3.278, -14.603], [-8.06, -6.14, -14.492], [-9.231, -10.581, -14.274], [-6.554, -1.891, -14.401], [-5.247, -9.494, -13.841], [-2.282, -0.829, -13.883], [-3.774, -5.153, -13.873], [-10.021, -7.946, -13.845], [-11.16, -12.345, -13.288], [-8.38, -3.628, -13.403], [-4.369, -2.604, -13.283], [-5.884, -6.9, -13.368], [-7.16, -11.276, -12.975], [-11.666, -9.758, -12.513], [-8.831, -1.094, -12.421], [-10.312, -5.43, -12.479], [-5.983, -4.464, -12.526], [-7.536, -8.732, -12.358], [-4.368, -0.272, -12.219], [-3.47, -7.27, -11.984], [-4.692, -11.544, -11.671], [-2.011, -2.674, -11.846], [-7.994, -6.129, -11.756], [-9.455, -10.68, -11.599], [-6.558, -1.941, -11.688], [-5.241, -8.972, -10.674], [-9.707, -8.143, -10.599], [-2.096, -0.281, -10.234], [-10.816, -12.647, -10.121], [-2.306, -4.519, -9.936], [-6.627, -4.192, -9.9], [-4.319, -0.062, -8.583], [-0.032, -0.042, -8.503], [-4.459, -4.286, -8.458], [-8.826, -4.29, -8.454], [-4.573, -8.654, -8.216], [-8.86, -8.612, -8.203], [-8.636, -6.42, -6.854], [-8.657, -2.15, -6.9], [-4.334, -6.456, -6.891], [-4.324, -2.137, -6.917], [-8.622, -10.861, -6.959], [-4.323, -10.871, -6.904], [-6.486, -10.809, -5.35], [-6.486, -6.486, -5.35], [-10.809, -10.809, -5.35], [-2.162, -6.486, -5.35], [-2.162, -2.162, -5.35], [-6.486, -2.162, -5.35], [-6.486, -8.647, -3.822], [-6.486, -4.324, -3.822], [-10.809, -8.647, -3.822], [-2.162, -4.324, -3.822], [-2.162, 0.0, -3.822], [-6.486, 0.0, -3.822], [-4.324, -12.971, -2.293], [-4.324, -8.647, -2.293], [-8.647, -12.971, -2.293], [-8.647, -8.647, -2.293], [-8.647, -4.324, -2.293], [-4.324, -4.324, -2.293], [-4.324, -10.809, -0.764], [-4.324, -6.486, -0.764], [-8.647, -10.809, -0.764], [-8.647, -6.486, -0.764], [-8.647, -2.162, -0.764], [-4.324, -2.162, -0.764], [-6.486, -2.162, 0.764], [-10.809, -10.809, 0.764], [-2.162, -2.162, 0.764], [-6.486, -10.809, 0.764], [-6.486, -6.486, 0.764], [-2.162, -6.486, 0.764], [-6.486, 0.0, 2.293], [-10.809, -8.647, 2.293], [-2.162, 0.0, 2.293], [-6.486, -8.647, 2.293], [-6.486, -4.324, 2.293], [-2.162, -4.324, 2.293], [-4.324, -4.324, 3.822], [-8.647, -12.971, 3.822], [-8.647, -4.324, 3.822], [-4.324, -12.971, 3.822], [-4.324, -8.647, 3.822], [-8.647, -8.647, 3.822], [-4.324, -2.162, 5.35], [-8.647, -10.809, 5.35], [-8.647, -2.162, 5.35], [-4.324, -10.809, 5.35], [-4.324, -6.486, 5.35], [-8.647, -6.486, 5.35], [-10.823, -6.488, 6.924], [-2.159, -2.307, 6.881], [-6.476, -6.528, 6.896], [-6.497, -2.29, 6.902], [-10.823, -10.618, 6.872], [-6.47, -10.683, 6.887], [-10.765, -12.93, 8.236], [-2.077, -0.03, 8.281], [-6.68, -8.616, 8.469], [-10.595, -8.589, 8.499], [-1.982, -4.356, 8.516], [-6.783, -4.41, 8.5], [-4.386, -4.004, 9.129], [-4.321, -8.835, 9.37], [-8.563, -0.093, 9.759], [-8.566, -12.695, 9.693], [-4.776, -2.002, 10.972], [-4.073, -10.849, 11.232], [-8.295, -10.657, 11.321], [-8.436, -1.969, 11.785], [-9.344, -6.536, 12.008], [-4.774, -7.292, 12.076], [-7.41, -4.468, 12.091], [-6.193, -11.94, 12.564], [-3.241, -3.398, 12.418], [-10.529, -11.019, 12.798], [-6.531, -9.208, 13.17], [-5.164, -4.904, 13.258], [-3.743, -0.852, 13.326], [-9.721, -4.03, 13.355], [-11.208, -8.331, 13.336], [-12.499, -12.802, 13.62], [-6.048, -2.341, 13.565], [-7.192, -6.758, 13.749], [-4.246, -10.252, 14.005], [-8.297, -11.26, 14.029], [-2.797, -5.818, 13.956], [-1.446, -1.418, 14.005], [-8.801, -8.657, 14.578], [-5.785, -0.113, 14.95], [-7.331, -4.325, 14.762], [-3.368, -3.33, 14.947], [-4.762, -7.667, 14.984], [-5.912, -11.968, 15.423], [-10.706, -10.47, 15.449], [-9.362, -6.112, 15.396], [-7.993, -1.837, 15.488], [-5.183, -5.038, 15.902], [-6.681, -9.397, 15.858], [-3.603, -0.804, 16.05], [-9.683, -3.671, 16.106], [-11.044, -8.044, 16.054], [-12.245, -12.392, 16.327], [-5.546, -2.568, 16.468], [-6.978, -6.916, 16.454], [-8.306, -11.331, 16.693], [-2.788, -5.475, 17.137], [-4.264, -9.806, 16.92], [-1.266, -1.207, 17.349], [-7.452, -4.389, 17.478], [-8.931, -8.725, 17.357], [-5.845, -0.138, 17.74], [-3.397, -3.016, 17.972], [-4.826, -7.334, 17.821], [-6.109, -11.7, 18.07], [-9.131, -6.231, 18.023], [-10.536, -10.584, 18.135], [-7.602, -1.947, 18.148], [-5.011, -4.876, 18.618], [-6.471, -9.17, 18.498], [-3.423, -0.578, 18.893], [-9.706, -3.757, 18.898], [-11.196, -8.114, 18.8], [-12.409, -12.514, 19.24], [-7.014, -6.63, 19.424], [-8.358, -10.946, 19.511], [-5.501, -2.364, 19.575], [-2.84, -5.554, 19.902], [-4.355, -9.88, 19.845], [-1.285, -1.282, 20.102], [-7.297, -4.189, 20.169], [-8.768, -8.464, 20.055], [-5.674, 0.109, 20.346], [-3.093, -3.09, 20.674], [-4.619, -7.407, 20.52], [-5.959, -11.786, 20.762], [-9.064, -5.97, 21.192], [-10.589, -10.234, 20.98], [-7.528, -1.665, 21.348], [-5.115, -4.859, 21.421], [-6.651, -9.177, 21.319], [-3.554, -0.586, 21.695], [-9.636, -3.516, 22.072], [-11.139, -7.799, 21.918], [-12.442, -12.181, 22.094], [-6.755, -6.713, 22.11], [-8.23, -11.036, 22.169], [-5.228, -2.415, 22.283], [-2.678, -5.341, 22.571], [-4.206, -9.648, 22.441], [-1.099, -1.063, 22.86], [-7.322, -4.243, 22.92], [-8.846, -8.532, 22.83], [-5.731, 0.025, 23.319], [-4.607, -7.125, 23.487], [-6.028, -11.413, 23.606], [-3.107, -2.869, 23.706]]}}, {"contact_face": "(001)", "contact_strains_percent": [-2.9, -4.3], "area_angstrom2": 93.5, "formula": "Pd54Te40Ti36Zn35", "electron_barrier_eV": 0.98, "hole_barrier_eV": 0.98, "interface_energy_J_per_m2": 0.67, "rough_electron_barriers_at_the_semiconductors_upper_and_lower_faces_from_the_field_in_its_middle_eV": [0.84, 1.11], "k_mesh": [4, 4, 1], "largest_force_eV_per_angstrom": 0.041, "relaxation_settled": true, "thickest_mixed_layer_angstrom": 0.0, "contact_atoms": 90, "contact_atoms_over_3.6_angstrom_from_the_semiconductors": 62, "structure_from_the_learned_potential": {"lattice_angstrom": [[4.324, 8.647, 0.0], [-8.647, 4.324, 0.0], [-2.668, -2.563, 38.135]], "species": ["Ti", "Ti", "Ti", "Ti", "Pd", "Ti", "Ti", "Pd", "Pd", "Pd", "Pd", "Pd", "Pd", "Pd", "Pd", "Pd", "Pd", "Pd", "Pd", "Pd", "Ti", "Ti", "Pd", "Pd", "Ti", "Pd", "Ti", "Pd", "Ti", "Ti", "Te", "Te", "Te", "Te", "Te", "Zn", "Zn", "Zn", "Zn", "Zn", "Te", "Te", "Te", "Te", "Te", "Zn", "Zn", "Zn", "Zn", "Zn", "Te", "Te", "Te", "Te", "Te", "Zn", "Zn", "Zn", "Zn", "Zn", "Te", "Te", "Te", "Te", "Te", "Zn", "Zn", "Zn", "Zn", "Zn", "Te", "Te", "Te", "Te", "Te", "Zn", "Zn", "Zn", "Zn", "Zn", "Te", "Te", "Te", "Te", "Te", "Zn", "Zn", "Zn", "Zn", "Zn", "Te", "Te", "Te", "Te", "Te", "Zn", "Zn", "Zn", "Zn", "Zn", "Te", "Te", "Te", "Te", "Te", "Ti", "Ti", "Pd", "Pd", "Ti", "Ti", "Pd", "Ti", "Ti", "Pd", "Pd", "Pd", "Pd", "Pd", "Pd", "Pd", "Pd", "Pd", "Pd", "Pd", "Pd", "Pd", "Pd", "Ti", "Ti", "Pd", "Ti", "Ti", "Ti", "Ti", "Pd", "Pd", "Pd", "Ti", "Ti", "Ti", "Pd", "Pd", "Pd", "Ti", "Ti", "Ti", "Pd", "Pd", "Pd", "Ti", "Ti", "Ti", "Ti", "Ti", "Ti", "Pd", "Pd", "Pd", "Pd", "Pd", "Pd", "Pd", "Pd", "Pd"], "cartesian_positions_angstrom": [[-4.508, 11.371, -14.561], [-3.532, 8.47, -14.628], [0.829, 9.993, -15.045], [-4.436, 4.104, -15.06], [-1.907, 10.618, -14.713], [-0.088, 5.598, -14.796], [0.827, 2.756, -14.774], [-5.298, 6.669, -15.141], [-2.698, 6.004, -14.539], [-0.984, 0.911, -14.372], [-0.964, 8.093, -14.822], [-6.994, 4.568, -14.74], [1.676, 7.458, -15.114], [2.507, 4.894, -14.427], [-1.788, 3.456, -14.503], [-3.97, 9.882, -12.563], [-4.019, 2.696, -12.892], [0.294, 4.14, -12.651], [3.835, 8.055, -12.13], [1.181, 8.756, -12.721], [-1.305, 9.238, -12.466], [-6.579, 3.373, -12.404], [-3.192, 7.305, -12.114], [-4.895, 5.293, -12.757], [-5.733, 7.692, -12.328], [-0.566, 6.69, -12.466], [-2.371, 4.826, -12.308], [1.086, 1.571, -12.365], [-1.486, 2.012, -11.98], [1.969, 6.28, -12.169], [2.108, 8.597, -10.035], [-2.199, 8.652, -9.961], [-6.502, 4.633, -10.0], [2.163, 4.553, -9.94], [-2.101, 3.906, -9.818], [-4.342, 8.707, -8.369], [-4.341, 4.32, -8.443], [-0.022, 8.606, -8.398], [-0.006, 0.017, -8.462], [0.045, 4.295, -8.359], [-0.024, 10.794, -6.906], [-4.313, 6.496, -6.917], [-4.318, 10.862, -6.884], [0.008, 2.137, -6.864], [0.0, 6.469, -6.878], [2.162, 6.486, -5.35], [-2.162, 2.162, -5.35], [-2.162, 6.486, -5.35], [-2.162, 10.809, -5.35], [-6.486, 6.486, -5.35], [2.162, 8.647, -3.822], [-2.162, 4.324, -3.822], [-2.162, 8.647, -3.822], [-6.486, 4.324, -3.822], [-6.486, 8.647, -3.822], [-4.324, 8.647, -2.293], [0.0, 0.0, -2.293], [0.0, 4.324, -2.293], [0.0, 8.647, -2.293], [-4.324, 4.324, -2.293], [-4.324, 10.809, -0.764], [0.0, 2.162, -0.764], [0.0, 6.486, -0.764], [0.0, 10.809, -0.764], [-4.324, 6.486, -0.764], [-2.162, 6.486, 0.764], [-2.162, 10.809, 0.764], [-6.486, 6.486, 0.764], [2.162, 6.486, 0.764], [-2.162, 2.162, 0.764], [-2.162, 8.647, 2.293], [-6.486, 4.324, 2.293], [-6.486, 8.647, 2.293], [2.162, 8.647, 2.293], [-2.162, 4.324, 2.293], [0.0, 4.324, 3.822], [0.0, 8.647, 3.822], [-4.324, 4.324, 3.822], [-4.324, 8.647, 3.822], [-8.647, 4.324, 3.822], [0.0, 6.486, 5.35], [0.0, 10.809, 5.35], [-4.324, 6.486, 5.35], [-4.324, 10.809, 5.35], [0.0, 2.162, 5.35], [-6.488, 6.499, 6.853], [2.156, 6.454, 6.866], [-2.155, 2.185, 6.855], [-2.156, 6.473, 6.859], [-2.165, 10.798, 6.856], [-6.488, 4.333, 8.382], [-2.142, 8.634, 8.4], [2.169, 8.656, 8.361], [-2.172, 4.329, 8.444], [2.118, 4.296, 8.447], [-4.322, 8.579, 9.879], [-4.36, 4.323, 9.924], [0.037, 8.76, 9.883], [-4.329, 12.937, 9.868], [-0.047, 4.387, 10.012], [-4.421, 6.464, 11.477], [-4.053, 10.767, 11.327], [0.33, 6.626, 11.458], [-4.354, 2.196, 11.595], [-0.325, 2.079, 11.504], [-2.31, 3.134, 13.524], [-2.213, 10.417, 13.423], [-3.06, 5.707, 13.672], [-7.417, 4.326, 13.395], [2.943, 8.986, 13.702], [-1.34, 7.584, 13.553], [1.203, 7.113, 14.087], [2.062, 4.689, 14.092], [-5.666, 6.136, 13.952], [-4.81, 10.854, 13.83], [-0.483, 4.974, 13.522], [-4.853, 3.686, 14.094], [0.45, 2.523, 14.029], [0.346, 9.69, 14.213], [-4.0, 8.269, 14.07], [-2.786, 4.299, 16.001], [-1.792, 1.787, 15.877], [-2.724, 11.527, 15.749], [-1.885, 8.977, 15.806], [-6.267, 7.507, 16.363], [1.536, 5.755, 16.508], [3.255, 7.831, 16.124], [-1.041, 6.426, 15.823], [-3.596, 6.823, 16.171], [-7.893, 5.315, 16.027], [-5.384, 4.938, 16.504], [0.708, 8.327, 16.421], [-0.257, 3.932, 16.03], [-4.506, 9.65, 16.223], [-4.535, 2.414, 16.41], [0.084, 9.614, 18.916], [0.103, 2.413, 18.173], [-4.238, 8.175, 18.554], [2.733, 8.975, 18.541], [-5.946, 6.076, 18.779], [-1.555, 7.533, 18.302], [-5.071, 3.534, 18.876], [-0.729, 5.0, 18.284], [-5.073, 10.75, 18.57], [-2.508, 3.072, 18.5], [1.78, 4.51, 18.806], [-2.474, 10.308, 18.294], [0.957, 7.06, 18.918], [-7.664, 4.166, 18.264], [-3.358, 5.614, 18.514], [-4.861, 2.306, 21.178], [-0.483, 3.745, 20.762], [-4.829, 9.523, 20.968], [0.389, 8.174, 21.209], [-8.22, 5.346, 20.756], [-3.898, 6.761, 20.94], [2.971, 7.742, 20.968], [-5.69, 4.859, 21.209], [-1.334, 6.298, 20.629], [-2.214, 1.647, 20.907], [-6.549, 7.42, 21.354], [-2.196, 8.859, 20.562], [-3.051, 4.203, 20.92], [1.245, 5.663, 21.304], [-3.048, 11.423, 20.618]]}, "structure_relaxed_in_r2scan": {"lattice_angstrom": [[4.324, 8.647, 0.0], [-8.647, 4.324, 0.0], [-2.54, -2.531, 38.135]], "species": ["Ti", "Ti", "Ti", "Ti", "Pd", "Ti", "Ti", "Pd", "Pd", "Pd", "Pd", "Pd", "Pd", "Pd", "Pd", "Pd", "Pd", "Pd", "Pd", "Pd", "Ti", "Ti", "Pd", "Pd", "Ti", "Pd", "Ti", "Pd", "Ti", "Ti", "Te", "Te", "Te", "Te", "Te", "Zn", "Zn", "Zn", "Zn", "Zn", "Te", "Te", "Te", "Te", "Te", "Zn", "Zn", "Zn", "Zn", "Zn", "Te", "Te", "Te", "Te", "Te", "Zn", "Zn", "Zn", "Zn", "Zn", "Te", "Te", "Te", "Te", "Te", "Zn", "Zn", "Zn", "Zn", "Zn", "Te", "Te", "Te", "Te", "Te", "Zn", "Zn", "Zn", "Zn", "Zn", "Te", "Te", "Te", "Te", "Te", "Zn", "Zn", "Zn", "Zn", "Zn", "Te", "Te", "Te", "Te", "Te", "Zn", "Zn", "Zn", "Zn", "Zn", "Te", "Te", "Te", "Te", "Te", "Ti", "Ti", "Pd", "Pd", "Ti", "Ti", "Pd", "Ti", "Ti", "Pd", "Pd", "Pd", "Pd", "Pd", "Pd", "Pd", "Pd", "Pd", "Pd", "Pd", "Pd", "Pd", "Pd", "Ti", "Ti", "Pd", "Ti", "Ti", "Ti", "Ti", "Pd", "Pd", "Pd", "Ti", "Ti", "Ti", "Pd", "Pd", "Pd", "Ti", "Ti", "Ti", "Pd", "Pd", "Pd", "Ti", "Ti", "Ti", "Ti", "Ti", "Ti", "Pd", "Pd", "Pd", "Pd", "Pd", "Pd", "Pd", "Pd", "Pd"], "cartesian_positions_angstrom": [[-4.544, 11.345, -14.564], [-3.591, 8.474, -14.617], [0.781, 9.984, -14.966], [-4.476, 4.121, -14.996], [-1.924, 10.628, -14.738], [-0.146, 5.604, -14.776], [0.77, 2.739, -14.74], [-5.348, 6.649, -15.102], [-2.741, 5.992, -14.558], [-1.03, 0.929, -14.426], [-1.018, 8.114, -14.833], [-7.03, 4.545, -14.738], [1.616, 7.462, -15.05], [2.43, 4.879, -14.929], [-1.827, 3.468, -14.503], [-4.002, 9.901, -12.543], [-4.053, 2.712, -12.808], [0.274, 4.154, -12.633], [3.797, 8.085, -12.202], [1.151, 8.785, -12.679], [-1.345, 9.251, -12.445], [-6.613, 3.378, -12.367], [-3.2, 7.338, -12.165], [-4.917, 5.301, -12.732], [-5.769, 7.759, -12.443], [-0.581, 6.701, -12.506], [-2.382, 4.855, -12.257], [1.095, 1.592, -12.375], [-1.516, 2.02, -11.983], [1.963, 6.281, -12.249], [2.157, 8.609, -10.01], [-2.155, 8.598, -9.93], [-6.477, 4.628, -9.969], [2.193, 4.543, -9.993], [-2.079, 3.922, -9.784], [-4.335, 8.703, -8.414], [-4.339, 4.309, -8.423], [0.01, 8.613, -8.402], [0.02, 0.0, -8.452], [0.101, 4.296, -8.38], [-0.018, 10.79, -6.879], [-4.311, 6.501, -6.906], [-4.314, 10.84, -6.872], [0.017, 2.138, -6.855], [0.013, 6.462, -6.871], [2.162, 6.486, -5.35], [-2.162, 2.162, -5.35], [-2.162, 6.486, -5.35], [-2.162, 10.809, -5.35], [-6.486, 6.486, -5.35], [2.162, 8.647, -3.822], [-2.162, 4.324, -3.822], [-2.162, 8.647, -3.822], [-6.486, 4.324, -3.822], [-6.486, 8.647, -3.822], [-4.324, 8.647, -2.293], [0.0, 0.0, -2.293], [0.0, 4.324, -2.293], [0.0, 8.647, -2.293], [-4.324, 4.324, -2.293], [-4.324, 10.809, -0.764], [0.0, 2.162, -0.764], [0.0, 6.486, -0.764], [0.0, 10.809, -0.764], [-4.324, 6.486, -0.764], [-2.162, 6.486, 0.764], [-2.162, 10.809, 0.764], [-6.486, 6.486, 0.764], [2.162, 6.486, 0.764], [-2.162, 2.162, 0.764], [-2.162, 8.647, 2.293], [-6.486, 4.324, 2.293], [-6.486, 8.647, 2.293], [2.162, 8.647, 2.293], [-2.162, 4.324, 2.293], [0.0, 4.324, 3.822], [0.0, 8.647, 3.822], [-4.324, 4.324, 3.822], [-4.324, 8.647, 3.822], [-8.647, 4.324, 3.822], [0.0, 6.486, 5.35], [0.0, 10.809, 5.35], [-4.324, 6.486, 5.35], [-4.324, 10.809, 5.35], [0.0, 2.162, 5.35], [-6.485, 6.498, 6.862], [2.154, 6.445, 6.874], [-2.161, 2.178, 6.862], [-2.161, 6.48, 6.867], [-2.165, 10.8, 6.871], [-6.506, 4.336, 8.378], [-2.15, 8.637, 8.397], [2.14, 8.644, 8.346], [-2.217, 4.328, 8.415], [2.11, 4.294, 8.437], [-4.329, 8.618, 9.89], [-4.391, 4.345, 9.944], [0.02, 8.719, 9.916], [-4.359, 12.95, 9.863], [-0.09, 4.378, 9.972], [-4.419, 6.498, 11.473], [-4.091, 10.804, 11.35], [0.256, 6.546, 11.463], [-4.408, 2.18, 11.576], [-0.45, 2.1, 11.458], [-2.345, 3.135, 13.516], [-2.229, 10.443, 13.436], [-3.088, 5.702, 13.697], [-7.457, 4.307, 13.595], [2.933, 8.961, 13.732], [-1.339, 7.576, 13.589], [1.185, 7.109, 14.095], [2.046, 4.637, 14.09], [-5.688, 6.154, 13.928], [-4.831, 10.819, 13.884], [-0.504, 4.984, 13.652], [-4.853, 3.679, 14.116], [0.45, 2.528, 13.922], [0.332, 9.691, 14.16], [-3.982, 8.265, 14.055], [-2.766, 4.278, 16.011], [-1.822, 1.774, 15.881], [-2.708, 11.496, 15.872], [-1.87, 8.972, 15.83], [-6.228, 7.521, 16.558], [1.572, 5.747, 16.502], [3.258, 7.856, 16.166], [-1.053, 6.431, 15.908], [-3.599, 6.824, 16.17], [-7.876, 5.371, 16.031], [-5.367, 4.966, 16.486], [0.713, 8.301, 16.377], [-0.216, 3.89, 16.046], [-4.507, 9.64, 16.23], [-4.528, 2.424, 16.386], [0.141, 9.632, 18.909], [0.111, 2.413, 18.258], [-4.181, 8.184, 18.604], [2.758, 8.978, 18.563], [-5.923, 6.068, 18.778], [-1.529, 7.538, 18.362], [-5.039, 3.532, 18.842], [-0.705, 4.991, 18.331], [-5.037, 10.74, 18.588], [-2.482, 3.086, 18.531], [1.796, 4.526, 18.805], [-2.446, 10.314, 18.369], [0.988, 7.08, 18.881], [-7.654, 4.182, 18.299], [-3.327, 5.63, 18.503], [-4.808, 2.328, 21.152], [-0.434, 3.779, 20.812], [-4.781, 9.541, 20.992], [0.436, 8.18, 21.183], [-8.17, 5.351, 20.791], [-3.851, 6.771, 20.952], [3.009, 7.768, 20.971], [-5.641, 4.879, 21.196], [-1.306, 6.321, 20.687], [-2.178, 1.657, 21.045], [-6.475, 7.442, 21.334], [-2.149, 8.877, 20.621], [-3.004, 4.206, 20.913], [1.3, 5.675, 21.278], [-3.006, 11.427, 20.673]]}}], "notes_on_the_results": {"notes": ["in cells 1, 2, 3 and 4 the two interfaces together are rich in the semiconductor's anions, as the search could choose among a face's endings and add atoms; a real contact with fewer to draw on could have another barrier", "the chemical potentials given are in the middle of the range that the two crystals allow; the search could add or remove atoms at those, as if from a reservoir, and the interface energy includes what that gained; had the two crystals been their only source, with pure elements left over, the same cells would give about 1.0 J/m², or less if those elements reacted in turn", "the calculated gap is 0.2 to 0.4 eV narrower than the measured one"]}, "run_times": ["structure search with the learned potential PET-MAD, 4 runs (145 to 200 atoms): 838 to 1,210 s each on 16 vCPUs (AMD EPYC).", "r²SCAN relaxation in our DFT code, 2 runs (174 to 200 atoms): 232 to 245 s each on 60 vCPUs (AMD EPYC, Intel Xeon).", "r²SCAN single point in our DFT code (174 atoms): 1,192 s on 60 vCPUs (AMD EPYC).", "r²SCAN relaxation in our DFT code, 2 runs (145 to 165 atoms): 192 to 333 s each on 16 vCPUs (AMD EPYC).", "r²SCAN single point in our DFT code, 3 runs (145 to 200 atoms): 189 to 236 s each on 60 vCPUs (AMD EPYC)."]}